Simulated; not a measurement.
{"formula": "W3Si4", "space_group": "I4/mmm", "property": "surface energy and work function", "of": {"face": "(1 1 0)", "termination": "W3Si4, with W3Si4 at 2.25 Å beneath it as cut"}, "method": {"name": "r²SCAN on a slab", "program": "dft", "known_error": "In our r²SCAN tests, work functions were 0.2 eV too low on average and up to 0.7 (37 faces of 16 crystals), and five elements' mean surface energies within 21% of measurement; compounds' are untested."}, "notes": ["The surface stress is rough: in our test on one face of a metal, it went from 0.8 to 1.9 N/m with the mesh and the thickness.", "The cut breaks 18.7 W–Si (2.56 to 2.60 Å), 18.7 W–W (2.82 to 3.18 Å) and 9.4 Si–Si (2.63 Å) bonds per nm², for the two new faces together.", "The slab is bare and stoichiometric. A learned potential (PET-OMat) chose its cut and starting positions, from which r²SCAN relaxed it. A reconstruction may have been missed, and no other thickness was tried.", "The values leave out spin–orbit coupling."], "values": {"surface_energy_J_per_m2": 2.39, "work_function_eV": 4.42, "tensile_surface_stress_averaged_over_directions_N_per_m": 3.5, "outer_atoms_move_out_from_slab_middle_A": {"W": -0.12, "Si": 0.09}}, "structure": {"cell": {"a": 3.183, "c": 18.991}, "sites": [["W", "2a", 0, 0, 0], ["W", "4e", 0, 0, 0.2949], ["Si", "4e", 0, 0, 0.1405], ["Si", "4e", 0, 0, 0.4312]], "relaxed_in": "r²SCAN", "starting_structure": "a calculated one from the Alexandria database", "slab": {"atoms": 35, "thickness_A": 11.3, "surface_cell": {"a": 4.5, "b": 9.76, "gamma": 103.3}}}, "ground_state": {"method": "r²SCAN", "program": "dft", "energy_above_hull_meV_per_atom": 0, "magnetic_order": "none"}, "run_times": {"this_property": ["The learned potential PET-OMat, first guess at the structure, which DFT may not use (7 atoms): 9 s on 4 vCPUs (AMD EPYC).", "The learned potential PET-OMat, screening and relaxations of candidate slabs, 3 runs (at most 112 atoms): from 33 s (1 face) to 2.1 min (14 faces) on 16 vCPUs (AMD EPYC), summing to 3.5 min.", "r²SCAN relaxation in a fixed cell, 2 runs (cell with vacuum): 16 s (14 atoms, 144 k-points, 4 steps) and 2.3 min (35 atoms, 32 k-points, 7 steps) on 4 vCPUs.", "r²SCAN single point, 2 runs: 4 s (7 atoms, 2,088 k-points) and 4 s (35 atoms, 72 k-points, cell with vacuum) on one H100 GPU.", "r²SCAN single point, 2 runs: 18 s (7 atoms, 2,023 k-points) and 47 s (14 atoms, 289 k-points, cell with vacuum) on 4 vCPUs (AMD EPYC).", "r²SCAN relaxation in a fixed cell (28 atoms, 48 k-points, cell with vacuum, 6 steps): 36 s on 16 vCPUs (AMD EPYC).", "r²SCAN single point (28 atoms, 102 k-points, cell with vacuum): 39 s on 16 vCPUs (AMD EPYC).", "r²SCAN single point (7 atoms, 2,142 k-points): 48 s on 4 vCPUs (AMD EPYC).", "Together these used 94 vCPU-minutes and 8 s of an H100.", "These runs were for 3 cuts of its faces together."]}}